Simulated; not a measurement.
{"material": "HfSb2", "space_group": "P4/nmm (129)", "method": "Plane-wave PAW DFT in our DFT code, on a perfect, fully ordered crystal, which may really be disordered, or stable only at another pressure or temperature. The main method, r²SCAN, relaxed it at 0 K within its space group, and searched its primitive cell for a lower electronic or magnetic state. Its Fermi surface is in r²SCAN, PBEsol, LAK (the meta-GGA of Lebeda, Aschebrock and Kümmel), HSE06 and r²SCAN with spin–orbit coupling, all from that structure and any moments, with no further search. Spin–orbit coupling is left out unless it's named. The interpolated bands were cut into sheets at a row of energies, for a thermal mean at 295 K, and Chambers's formula was summed over the electrons' semiclassical orbits on them, without magnetic breakdown. Except in any section on phonons, the scattering isn't calculated. Every state is assumed to have either the same mean free path λ or the same relaxation time, whose size then cancels from the weak-field Hall coefficient. In PBEsol the sheets are the program's coarser ones, since the run with the usual ones failed. The Hall tensors for assumed scattering in PBEsol, at 295 K, and any bands' parts of them, come instead from further runs, in which our own code summed the weak-field limit of Chambers's formula over the sheets' triangles, with no orbits. Those sheets were cut at the usual accuracy.", "definitions": "The Hall tensor R is that of E = (R B) × J, and is negative for electrons. Its mean is a third of its trace. The Hall density is 1/|eR|, from that mean, and counts the carriers only for a single round pocket. ρλ is the resistivity times an equal path, and its mean is that of the mean conductivity. The Hall mobility is the size of the mean R over the mean resistivity, so in an anisotropic metal it mixes directions. It's left out where the anisotropy is extreme, or puts it above the mobility for every choice of axes. The ballistic conductance is per area of the named plane. x lies along a, y in the plane of a and b, and z at right angles to both.", "tests": "Our tests, as shares of a Hall tensor's largest component (or of 0.5e-10 m³/C, if that is more), for assumed scattering: in the main method, finer meshes and sheets moved about 4,000 metals' tensors at 0 K by a median 0.3%, about one in 100 by over 10%, and the worst by 56%. Our own sum over the triangles stands in for the orbits where the usual sheets failed, where ρλ differs over tenfold between directions, or where the tensors at 0 and 295 K lie very far apart. In PBEsol, VASP with BoltzTraP2 repeated 131 cells of up to 8 atoms within a median 2.5% for equal paths and 5% for equal times, though a tenth were over about 20% off, and the worst 73%. The finer settings moved the mean transverse magnetoresistance at 100 T nm by a median 0.3% of itself and up to 20%, where it's over 0.001%. HSE06's k-mesh is twice as coarse as the others', and neither it nor the phonons' meshes were tested.", "lab_check": "Our Hall coefficients missed their lab check, which was fixed beforehand for equal paths. In 15 nonmagnetic compounds at room temperature, two of them silicides and none an aluminide, the main method's differed from the measured ones by a median 59%, with one sign wrong, and 5 of 14 elements' signs were wrong too. For equal times the compounds' differed by 57%, with no sign wrong. With the phonons' own scattering they differed by 39%, with no sign wrong, in the 14 that gave a value. Most of the measurements are of films or were read off figures, and three doubtful ones were left out. Other studies of three of our worst misses, which we looked for only afterwards, differ from those used by up to tenfold and lie nearer to ours, so these figures may overstate our errors up to twofold.", "series": ["The Hf–Sb system: Hall coefficients"], "doubts": ["Some of these results are doubtful; see the notes after them."], "with_the_phonons'_scattering": "Its phonons weren't calculated, so its stability is unchecked too.", "Hall_coefficient_at_295_K_for_assumed_scattering_1e-10_m3_C": {"r²SCAN": {"equal_mean_free_paths": {"field along a": 3.77, "field along c": 2.62, "mean": 3.38}, "equal_relaxation_times": {"field along a": 0.743, "field along c": 0.33, "mean": 0.605}}, "PBEsol": {"equal_mean_free_paths": {"field along a": 3.07, "field along c": 2.21, "mean": 2.78}, "equal_relaxation_times": {"field along a": 0.743, "field along c": -0.149, "mean": 0.445}}, "LAK": {"equal_mean_free_paths": {"field along a": 4.59, "field along c": 2.55, "mean": 3.91}, "equal_relaxation_times": {"field along a": 0.324, "field along c": 0.48, "mean": 0.376}}, "HSE06": {"equal_mean_free_paths": {"field along a": 4.68, "field along c": 2.65, "mean": 4.0}, "equal_relaxation_times": {"field along a": -3.28, "field along c": 0.748, "mean": -1.94}}, "r²SCAN with spin–orbit coupling": {"equal_mean_free_paths": {"field along a": -3.08, "field along c": 1.69, "mean": -1.49}, "equal_relaxation_times": {"field along a": -7.55, "field along c": -0.312, "mean": -5.14}}}, "its_mean_for_equal_paths": {"sign": "The methods disagree on its sign.", "range_across_methods_1e-10_m3_C": 5.49, "as_percent_of_their_mean_size": 180.0, "equal_times_give_the_opposite_sign_in": ["HSE06"]}, "from_that_mean": {"r²SCAN": {"sign": "as of holes", "Hall_density_1e22_per_cm3": 1.84, "Hall_density_per_atom": 0.446, "Hall_mobility_for_each_nm_of_path_cm2_V_s": 1.79}, "PBEsol": {"sign": "as of holes", "Hall_density_1e22_per_cm3": 2.24, "Hall_density_per_atom": 0.544, "Hall_mobility_for_each_nm_of_path_cm2_V_s": 1.5}, "LAK": {"sign": "as of holes", "Hall_density_1e22_per_cm3": 1.6, "Hall_density_per_atom": 0.386, "Hall_mobility_for_each_nm_of_path_cm2_V_s": 2.03}, "r²SCAN with spin–orbit coupling": {"sign": "as of electrons", "Hall_density_1e22_per_cm3": 4.2, "Hall_density_per_atom": 1.02, "Hall_mobility_for_each_nm_of_path_cm2_V_s": 0.708}}, "by_band_in_r²SCAN_for_equal_paths": {"about": "The bands near the Fermi level, upwards in energy, but for those with next to no part. Two that a screw axis sticks together on a face of the zone count as one.", "bands": [{"percent_of_the_conductivity": 3.3, "part_of_the_mean_Hall_coefficient_1e-10_m3_C": 1.32}, {"percent_of_the_conductivity": 31.2, "part_of_the_mean_Hall_coefficient_1e-10_m3_C": 2.88}, {"percent_of_the_conductivity": 65.5, "part_of_the_mean_Hall_coefficient_1e-10_m3_C": -0.816}]}, "magnetoresistance": {"about": "The rise of the resistivity in a field, in % and to no finer than 0.001, for equal paths. It depends only on the field times the path. A mean is over fields and currents along x, y and z. These values have no lab check.", "transverse_mean": {"r²SCAN": {"100 T nm": 1.5, "1000 T nm": 53.0}, "PBEsol": {"100 T nm": 1.6, "1000 T nm": 54.0}, "LAK": {"100 T nm": 1.8, "1000 T nm": 58.0}, "HSE06": {"100 T nm": 1.8, "1000 T nm": 60.0}, "r²SCAN with spin–orbit coupling": {"100 T nm": 1.3, "1000 T nm": 45.0}}, "longitudinal_mean": {"r²SCAN": {"100 T nm": 0.5, "1000 T nm": 7.7}, "PBEsol": {"100 T nm": 0.62, "1000 T nm": 9.0}, "LAK": {"100 T nm": 0.62, "1000 T nm": 8.8}, "HSE06": {"100 T nm": 0.64, "1000 T nm": 8.8}, "r²SCAN with spin–orbit coupling": {"100 T nm": 0.55, "1000 T nm": 9.8}}, "in_r²SCAN_at_100_T_nm": {"field along x": {"current along x": 0.34, "current along y": 0.46, "current along z": 3.3}, "field along y": {"current along x": 0.46, "current along y": 0.34, "current along z": 3.3}, "field along z": {"current along x": 0.76, "current along y": 0.76, "current along z": 0.84}}}, "Fermi_surface": {"r²SCAN": {"rho_lambda_1e-16_ohm_m2": {"along a": 14.4, "along c": 51.2, "mean": 19.0}, "mean_speed_1e5_m_s": 7.35, "ballistic_conductance_1e15_S_m2": {"(001)": 0.203, "(100)": 0.486, "(110)": 0.439, "(101)": 0.449, "(111)": 0.426}}, "PBEsol": {"rho_lambda_1e-16_ohm_m2": {"along a": 14.2, "along c": 47.4, "mean": 18.5}, "mean_speed_1e5_m_s": 6.81, "ballistic_conductance_1e15_S_m2": {"(001)": 0.217, "(100)": 0.494, "(110)": 0.452, "(101)": 0.456, "(111)": 0.438}}, "LAK": {"rho_lambda_1e-16_ohm_m2": {"along a": 14.6, "along c": 53.4, "mean": 19.3}, "mean_speed_1e5_m_s": 7.21, "ballistic_conductance_1e15_S_m2": {"(001)": 0.198, "(100)": 0.478, "(110)": 0.433, "(101)": 0.441, "(111)": 0.419}}, "HSE06": {"rho_lambda_1e-16_ohm_m2": {"along a": 14.4, "along c": 56.6, "mean": 19.2}, "mean_speed_1e5_m_s": 8.26, "ballistic_conductance_1e15_S_m2": {"(001)": 0.192, "(100)": 0.485, "(110)": 0.436, "(101)": 0.446, "(111)": 0.422}}, "r²SCAN with spin–orbit coupling": {"rho_lambda_1e-16_ohm_m2": {"along a": 15.5, "along c": 71.2, "mean": 21.0}, "mean_speed_1e5_m_s": 6.59, "ballistic_conductance_1e15_S_m2": {"(001)": 0.175, "(100)": 0.448, "(110)": 0.407, "(101)": 0.409, "(111)": 0.391}}}, "at_0_K": {"Hall_coefficient_1e-10_m3_C": {"r²SCAN": {"equal_mean_free_paths": {"field along a": 3.77, "field along c": 2.77, "mean": 3.44}, "equal_relaxation_times": {"field along a": 2.01, "field along c": 0.359, "mean": 1.46}}}, "largest_change_of_a_component_with_finer_meshes_and_sheets_in_r²SCAN": {"equal_mean_free_paths": {"1e-10_m3_C": 0.019, "percent_of_the_largest_component": 0.5}, "equal_relaxation_times": {"1e-10_m3_C": 0.16, "percent_of_the_largest_component": 8.1}}}, "copper_calculated_likewise": {"Hall_coefficient_at_295_K_1e-10_m3_C": {"with_the_phonons'_scattering": {"r²SCAN": -0.399, "PBEsol": -0.389, "RPBE": -0.477}, "equal_mean_free_paths": {"r²SCAN": -0.357, "PBEsol": -0.358, "LAK": -0.35, "HSE06": -0.375}, "equal_relaxation_times": {"r²SCAN": -0.452, "PBEsol": -0.453, "LAK": -0.444, "HSE06": -0.472}}, "transverse_magnetoresistance_at_100_T_nm_percent": {"r²SCAN": 0.027, "PBEsol": 0.027, "LAK": 0.027, "HSE06": 0.028}}, "structure_in_r²SCAN": {"conventional_cell": {"lengths_A": [4.1208, 4.1208, 8.5563], "angles_deg": [90.0, 90.0, 90.0]}, "primitive_vectors_A": [[4.1208, 0.0, 0.0], [0.0, 4.1208, 0.0], [0.0, 0.0, 8.5563]], "fractional_sites": [["Hf", 0.5, 0.0, 0.2655], ["Hf", 0.0, 0.5, 0.7345], ["Sb", 0.0, 0.0, 0.0], ["Sb", 0.5, 0.5, 0.0], ["Sb", 0.5, 0.0, 0.6165], ["Sb", 0.0, 0.5, 0.3835]]}, "notes_on_the_results": {"doubts": ["At 0 K, finer settings move r²SCAN's Hall tensor for equal times by over 5% of its largest component.", "In r²SCAN its ρλ differs 3.6-fold between directions, so a polycrystal's Hall coefficient can lie far from this mean."]}, "run_times": ["r²SCAN relaxation of the crystal, with a search for lower electronic states, in our DFT code (6 atoms): 139 s on 32 vCPUs (Intel Xeon).", "r²SCAN Fermi sheets at 295 K, with their orbits in a magnetic field, in our DFT code (6 atoms): 325 s on 16 vCPUs (Intel Xeon).", "r²SCAN Fermi sheets at 0 K, with their orbits in a magnetic field, in our DFT code, 2 runs (6 atoms): 17 to 83 s each on 16 vCPUs (Intel Xeon).", "PBEsol Fermi sheets at 295 K, with their orbits in a magnetic field, in our DFT code, in which at least one calculation stopped for want of memory: 59 s on 16 vCPUs (AMD EPYC).", "PBEsol Fermi sheets at 295 K, with their orbits in a magnetic field, in our DFT code (6 atoms): 24 s on 16 vCPUs (AMD EPYC).", "LAK Fermi sheets at 295 K, with their orbits in a magnetic field, in our DFT code (6 atoms): 155 s on 16 vCPUs (Intel Xeon).", "HSE06 Fermi sheets at 295 K, with their orbits in a magnetic field, in our DFT code (6 atoms): 112 s on 16 vCPUs (AMD EPYC).", "r²SCAN with spin–orbit coupling Fermi sheets at 295 K, with their orbits in a magnetic field, in our DFT code (6 atoms): 209 s on 16 vCPUs (AMD EPYC).", "PBEsol Fermi sheets at 295 K, for the sum over their triangles, in our DFT code, 2 runs (6 atoms): 15 to 131 s each on 16 vCPUs (AMD EPYC)."]}